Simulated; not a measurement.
{"material": "amorphous Ti₅₄Bi₃₀Ga₁₆ oxide", "family": "optical oxide films and glasses", "design": {"base": "Ti", "second": "Ga", "second_percent": 16, "third": "Bi", "third_percent": 30, "fourth": null, "fourth_percent": 0}, "nominal_atomic_percent": {"Bi": 10.83, "Ga": 5.78, "O": 63.9, "Ti": 19.49}, "method": "One cell of this glass, which learned potentials quenched from the melt and DFT then relaxed. One cell's values scatter about the glass's. Springs kept the hot anions from pairing. So fast a quench leaves more disorder than a real glass has, and the composition may really crystallise or unmix. VASP then calculated the cells in r²SCAN+rVV10 at one k-point, without spin. A cell counts as relaxed if no force is over 0.15 eV/Å. A learned potential proposes how the ions follow a strain or a field, and directions in which it slides are pinned. That can leave one cell's modulus a fifth too high. The moduli are Voigt's averages, an upper bound. Neighbours are counted within 1.32 times the cation's usual distance to its three nearest anions, and their means are over the cations. The mean bond length averages each kind of bond's median. The formation energy is from the elements' crystals and molecules, whose runs had their own cutoff and k-meshes, with no correction. The electrons' responses are plain r²SCAN's. ε∞ and the Born charges are from our DFT code, by perturbation theory on a 3×3×3 mesh, and the ions' part of κ from its r²SCAN+rVV10 forces at one k-point. For the charges and the ions' part, our DFT code first relaxed each cell's atoms and volume again, in r²SCAN+rVV10. ε∞, the other values and any relaxed structure shown are of the cells as VASP had relaxed them. The spectrum is VASP's, of independent electrons on a 2×2×2 mesh, with the empty bands raised by HSE06's shift. Tauc's line is fitted where α is 30,000 to 200,000 per cm, and no gap is given where it ends well below the cells' lowest transitions. The index is at 633 nm, from our DFT code's ε∞, with that spectrum's dispersion.", "check_against_measurements": {"summary": "Against measurements on dense films and bulk glasses of oxides and oxynitrides, this method's mean error, and its root-mean-square error in a change, were: density 1% low and 5% (45 cases); Young's modulus 18% low and 21% (29 cases); index 1% high and 3% (34 cases); dielectric constant κ 3% low and 37% (76 cases); Tauc gap 13% low and 23% (31 cases, and 1 with no value). Over amorphous materials of all sorts, they were 1% high and 2% for 50 bond lengths, and 1% high and 13% for 53 coordination numbers. No formation energy or thermal conductivity was compared. Those cases had ε∞, the Born charges and the forces from VASP, so the index and κ with our DFT code's haven't been compared with measurements.", "properties": {"density": {"bar": "met", "least_change_taken_as_resolved": "12%"}, "Young's modulus": {"bar": "missed, with an error in a change of 21% (23% among films), against a bar of 11% and 64% for predicting no change", "least_change_taken_as_resolved": "26%"}, "refractive index": {"bar": "missed, with an error in a change of 4.1% among films, against a bar of 3.5% and 19% for predicting no change", "least_change_taken_as_resolved": "7%"}, "dielectric constant κ": {"bar": "missed, with an error in a change of 37% (45% among films), against a bar of 15% and 90% for predicting no change", "least_change_taken_as_resolved": "57%"}, "Tauc gap": {"bar": "missed, with an error in a change of 23%, against a bar of 9% and 39% for predicting no change", "least_change_taken_as_resolved": "26%"}, "mean bond length": {"bar": "missed, with an error in a change of 2.7% among films, against a bar of 2% and 22% for predicting no change", "least_change_taken_as_resolved": "4%"}, "mean coordination number": {"bar": "missed, with an error in a change of 13% (15% among films), against a bar of 10% and 69% for predicting no change", "least_change_taken_as_resolved": "17%"}}}, "atoms_in_the_cell": {"Bi": 10, "Ga": 6, "O": 62, "Ti": 19}, "density_g_per_cm3": 6.056, "youngs_modulus_gpa": 88.266, "mean_coordination": 5.771, "mean_bond_length_angstrom": 2.07, "formation_energy_ev_per_atom": -2.591, "static_dielectric_constant": 34.908, "refractive_index": 2.429, "tauc_gap_ev": 3.56, "bulk_modulus_gpa": 80.058, "shear_modulus_gpa": 33.53, "electronic_dielectric_constant": 5.533, "hse06_gap_between_levels_at_gamma_ev": 3.538, "failures": [], "structure_from_the_learned_potential": {"cubic_cell_side_angstrom": 10.75, "positions_angstrom": {"Bi": [[0.06, 3.757, 9.896], [5.387, 0.637, 0.34], [9.818, 6.738, 9.171], [3.804, 4.021, 1.661], [10.579, 0.665, 0.842], [8.05, 2.612, 2.629], [8.609, 1.488, 8.241], [2.677, 7.056, 9.421], [7.618, 8.961, 2.718], [8.36, 8.148, 6.33]], "Ga": [[3.25, 3.839, 9.124], [6.324, 0.404, 5.111], [6.471, 3.424, 5.28], [1.496, 2.324, 3.972], [7.884, 9.24, 10.022], [1.625, 1.692, 7.361]], "O": [[4.611, 7.014, 4.966], [8.806, 0.508, 2.757], [1.927, 8.781, 8.086], [6.838, 9.916, 0.639], [6.295, 1.442, 6.652], [2.723, 4.711, 10.679], [10.541, 3.191, 3.792], [7.12, 9.062, 8.326], [7.76, 3.464, 8.574], [9.961, 8.495, 7.982], [2.946, 8.262, 3.434], [9.426, 7.828, 1.931], [1.293, 0.113, 10.152], [5.359, 9.46, 6.197], [4.063, 5.973, 2.603], [0.996, 6.001, 8.357], [6.562, 2.4, 1.084], [8.809, 6.102, 7.34], [5.534, 4.178, 6.687], [0.133, 5.022, 5.824], [4.73, 10.51, 8.847], [5.402, 8.294, 2.979], [1.635, 7.357, 5.851], [2.419, 7.393, 1.012], [6.894, 6.551, 1.853], [7.8, 10.041, 4.877], [9.33, 1.506, 5.516], [4.972, 10.561, 3.988], [4.807, 2.918, 9.341], [6.435, 6.479, 6.624], [9.191, 5.057, 2.902], [2.111, 4.207, 3.211], [3.289, 5.207, 7.877], [6.471, 5.449, 9.09], [1.046, 6.451, 3.062], [1.283, 2.575, 5.789], [3.492, 1.584, 7.274], [9.485, 10.133, 10.045], [8.084, 4.635, 0.317], [10.32, 9.264, 5.372], [6.67, 1.414, 9.494], [9.594, 2.017, 10.126], [10.22, 2.905, 7.591], [1.756, 2.757, 8.925], [0.411, 3.227, 1.23], [8.166, 3.91, 5.927], [0.541, 8.097, 10.315], [7.899, 7.427, 10.429], [0.696, 0.073, 7.421], [0.611, 0.496, 3.884], [2.55, 9.877, 5.151], [3.045, 5.247, 5.438], [7.528, 7.282, 4.268], [0.874, 9.446, 2.08], [5.492, 4.758, 0.451], [2.648, 1.334, 2.88], [6.627, 2.01, 4.116], [10.603, 5.813, 0.928], [4.928, 7.628, 0.03], [6.124, 4.659, 3.921], [3.519, 9.894, 1.586], [4.405, 7.455, 7.851]], "Ti": [[1.57, 5.689, 6.6], [0.318, 4.584, 2.528], [5.322, 9.033, 7.924], [3.943, 8.175, 1.644], [1.243, 9.175, 6.271], [9.648, 0.137, 4.49], [0.546, 9.671, 9.062], [2.719, 6.281, 3.888], [4.653, 5.901, 6.606], [4.364, 8.991, 4.58], [5.058, 1.498, 8.039], [2.188, 10.312, 3.116], [6.057, 6.424, 3.638], [7.35, 5.026, 7.416], [10.064, 3.349, 5.817], [8.767, 6.027, 1.509], [0.6, 7.683, 1.496], [6.729, 3.578, 10.205], [6.265, 6.393, 10.713]]}}, "structure_relaxed_by_dft": {"cubic_cell_side_angstrom": 10.654, "positions_angstrom": {"Bi": [[10.55, 3.763, 9.782], [5.107, 0.612, 0.268], [9.731, 6.765, 9.018], [3.903, 3.996, 1.785], [10.566, 0.778, 0.908], [7.968, 2.658, 2.594], [8.522, 1.425, 8.125], [2.665, 6.978, 9.409], [7.521, 8.834, 2.618], [8.312, 8.164, 6.145]], "Ga": [[3.16, 3.791, 9.207], [6.184, 0.352, 4.983], [6.343, 3.296, 5.234], [1.529, 2.348, 3.928], [7.801, 9.245, 9.998], [1.536, 1.724, 7.336]], "O": [[4.374, 6.938, 5.026], [8.834, 0.589, 2.631], [2.0, 8.721, 8.042], [6.646, 9.891, 0.614], [6.244, 1.438, 6.504], [2.7, 4.662, 0.109], [10.429, 3.145, 3.752], [7.062, 8.995, 8.313], [7.699, 3.463, 8.47], [10.099, 8.407, 7.699], [2.907, 8.222, 3.418], [9.437, 7.783, 1.93], [1.428, 0.147, 10.079], [5.438, 9.357, 6.151], [4.048, 5.979, 2.672], [0.974, 5.878, 8.318], [6.503, 2.381, 1.016], [8.677, 6.114, 7.168], [5.425, 3.98, 6.714], [0.047, 5.002, 5.74], [4.649, 10.45, 8.763], [5.405, 8.189, 3.201], [1.648, 7.175, 5.818], [2.477, 7.357, 1.023], [6.852, 6.524, 1.91], [7.701, 9.978, 4.663], [9.245, 1.441, 5.469], [4.636, 10.504, 4.042], [4.749, 2.897, 9.321], [6.342, 6.143, 6.04], [9.127, 5.018, 2.861], [2.095, 4.167, 3.199], [3.238, 5.078, 7.875], [6.418, 5.65, 8.815], [1.033, 6.419, 3.037], [1.301, 2.634, 5.747], [3.418, 1.599, 7.233], [9.46, 10.037, 9.924], [7.984, 4.689, 0.244], [10.17, 9.144, 5.225], [6.575, 1.415, 9.334], [9.393, 1.986, 10.075], [10.148, 2.844, 7.513], [1.667, 2.747, 8.939], [0.325, 3.179, 1.21], [8.078, 3.811, 5.803], [0.597, 8.018, 10.207], [7.899, 7.429, 10.429], [0.631, 0.09, 7.395], [0.689, 0.52, 3.879], [2.432, 9.713, 5.237], [3.016, 5.058, 5.434], [7.702, 7.219, 4.199], [0.977, 9.425, 2.044], [5.446, 4.725, 0.339], [2.652, 1.379, 2.751], [6.478, 1.936, 3.969], [10.549, 5.768, 0.881], [4.951, 7.561, 0.055], [6.035, 4.553, 3.828], [3.678, 9.778, 1.565], [4.462, 7.335, 7.733]], "Ti": [[1.518, 5.493, 6.572], [0.314, 4.587, 2.474], [5.295, 8.956, 7.896], [4.026, 8.027, 1.71], [1.135, 8.96, 6.34], [9.597, 0.143, 4.369], [0.591, 9.676, 9.036], [2.678, 6.235, 3.941], [4.53, 5.731, 6.582], [4.188, 8.906, 4.712], [5.02, 1.585, 7.906], [2.266, 10.248, 3.11], [6.062, 6.37, 3.966], [7.289, 4.969, 7.297], [9.939, 3.305, 5.7], [8.667, 6.022, 1.481], [0.627, 7.642, 1.504], [6.632, 3.438, 10.107], [6.287, 6.331, 10.571]]}}, "run_times": ["r²SCAN response to a field in our DFT code, 8 runs (97 atoms): 28 to 34 s each on one H100.", "r²SCAN+rVV10 relaxation in our DFT code, 4 runs (97 atoms): 46 to 66 s each on 8 vCPUs (AMD EPYC).", "r²SCAN+rVV10 force constants in our DFT code, along moves proposed by the learned potential PET-MAD-S 1.6, 4 runs (97 atoms): 155 to 1,450 s each on 8 vCPUs (AMD EPYC, Intel Xeon)."]}